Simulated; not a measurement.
{"material": "amorphous SiO₂/largely crystalline HfO₂ with an oxide layer of Ba, at 3.6×10¹⁴ cations/cm²", "family": "thinner and thicker dipole layers between amorphous silica and largely crystalline hafnia", "design": {"dopant": "Ba", "codopant": null, "share": 50, "cations": 4}, "added_cations_1e14_per_cm2": {"Ba": 3.63}, "method": "Learned potentials made this structure. NEP89 quenched the two films, and PET-MAD relaxed them, and then, with every mass set to 25 u, melted the middle of the stack at 5000 K, held it at 3200 K for 4.5 ps, cooled it to 1400 K in 9 ps and then to 100 K, and relaxed it. r²SCAN at 500 eV (PAW, Γ point, dipole correction) then relaxed it for up to 12 steps, towards 0.12 eV/Å. Atoms tagged 0 stayed where the potentials put them, and those tagged 2 moved as one body. The undoped stacks' and crystalline oxides' values were calculated beforehand in the DFT code, with the same PAW files. A threshold shift is the vacuum step of a blank, which is the same stack with a layer of HfO₂, less this stack's. The blank's layer has as many cations as this one. What HSE06 adds to the blank is taken from a blank with eight. No cell was tested for whether bonds still join the silica to the hafnia.", "check_against_measurements": "At this dose the method failed its check. With La, Al and Y, mean shifts from the blank were 0.165 V off, where predicting no shift gives 0.166, though the three came out in the measured order. From the stack with no layer, which wasn't the check's zero, they were 0.05 V off. The measured values were interpolated or scaled from other doses, and the other elements and quantities are unchecked at this one. No measured shift was compared for Ba.", "limits": "There is no silicon channel, gate metal or fixed charge, and the layer was put at the interface by hand. The potentials have no explicit long-range electrostatics. PET-MAD's energies favour large dipoles more than r²SCAN's do, so it probably exaggerates differences between layers. The slab's free faces can set its gap. The melt's height is fixed by an assumed volume for each oxide, which the added thickness mostly repeats.", "note": "This is one small glass. Its step scatters from glass to glass by 0.6 to 1.2 V, depending on the layer, so only the mean of many is a prediction. A state's shares are as the DFT code divides it among the atoms, and another division would give other shares.", "zero_of_the_shifts": "The blank only adds HfO₂ to HfO₂, which should shift nothing, yet its vacuum step lies 0.21 ± 0.05 V from that of the stack with no layer, for an unknown cause. So the zero of these shifts is unsure by about that much, and those from the blank were mostly more negative than the measured ones.", "threshold_shift_of_all_cells_V": {"mean": -0.871, "standard_error": 0.087, "cells": 127, "mean_from_the_stack_with_no_layer": -0.658}, "r2SCAN": {"vacuum_step_hafnia_less_silica_eV": -0.763, "slab_gap_eV": 4.053, "highest_filled_state_shares": {"Si": 0.03, "O": 0.95, "Hf": 0.0, "Ba": 0.02}, "lowest_empty_state_shares": {"Si": 0.0, "O": 0.39, "Hf": 0.61, "Ba": 0.0}, "threshold_shift_V": -1.044, "largest_force_left_eV_per_angstrom": 0.106, "dopants": {"Ba": {"effective_coordination_number": 4.81, "oxygen_bond_angstrom": 2.716, "share_of_its_oxygens_on_Si": 0.67, "share_of_its_oxygens_on_Hf": 0.48}}, "Si_O_Si_bridges": 43, "oxygens_on_one_Si": 10, "O_O_bonds": 0}, "structure_from_the_learned_potentials": {"cell_angstrom": [10.5, 10.5, 28.0], "elements": "Si O O Si O O Si O O O O O O O O O O O Si Si O Si O O O O Si Si O O Si O O Si Si O Si O Si Si O O O O Si Si O O O O O O O Si Si O O O Si Si Si O O Si O O O Si O O O Si O Hf Hf O Hf O O O Hf O O Hf O O O O O O Hf Hf Hf O O O O Hf O Hf Hf O O Hf Hf O O Hf O Hf Hf O Hf O Hf O Hf O O O O O Hf O O Hf O O O Hf O O O O O O O O O O O Hf O Hf O Ba Ba O O Ba Ba O", "tags": "11011001011100100110111101100100010001010000011110010010001101101000101011122212211221222112121122221112122112222112111122112212112121122122111211111111", "positions_angstrom": [[4.0, 9.744, 11.42], [3.343, 6.639, 9.794], [6.627, 9.704, 5.37], [9.175, 1.468, 11.728], [7.993, 6.649, 12.155], [6.718, 4.893, 7.564], [4.509, 2.993, 8.277], [5.879, 2.94, 9.151], [7.6, 8.615, 7.662], [10.393, 0.393, 11.926], [5.435, 6.103, 11.417], [6.967, 7.594, 9.959], [5.556, 5.339, 5.227], [1.045, 4.351, 5.888], [4.122, 9.775, 9.82], [8.348, 3.036, 8.228], [1.243, 9.675, 5.501], [7.428, 4.882, 10.12], [9.454, 3.445, 14.093], [0.204, 8.68, 6.278], [3.684, 8.193, 11.869], [6.385, 0.832, 12.716], [1.141, 9.012, 13.248], [8.696, 4.709, 13.481], [4.457, 6.346, 7.347], [7.662, 0.915, 11.626], [3.931, 6.678, 11.309], [7.862, 9.688, 6.447], [9.864, 2.401, 6.19], [9.659, 2.431, 10.485], [4.021, 10.445, 8.387], [7.293, 3.114, 5.779], [2.915, 6.08, 5.254], [0.638, 2.255, 9.663], [3.371, 5.82, 8.409], [4.822, 3.277, 6.698], [7.117, 3.914, 8.808], [0.564, 0.704, 9.171], [1.555, 5.878, 6.143], [6.998, 6.286, 10.91], [3.652, 4.265, 8.827], [3.831, 10.454, 5.266], [1.917, 5.953, 7.725], [3.85, 1.557, 8.476], [6.113, 4.17, 6.225], [1.144, 9.883, 11.92], [9.284, 6.872, 9.028], [0.563, 3.697, 14.093], [5.356, 10.149, 12.114], [1.891, 1.73, 6.119], [5.171, 9.845, 7.405], [1.678, 2.873, 10.672], [8.015, 0.734, 6.936], [0.844, 2.901, 6.624], [8.979, 6.309, 13.452], [9.223, 9.119, 5.769], [2.683, 10.059, 7.551], [0.941, 3.118, 8.237], [0.084, 9.657, 9.302], [8.258, 8.085, 9.053], [2.395, 0.167, 6.065], [2.89, 5.905, 12.285], [6.83, 0.25, 14.154], [8.362, 2.306, 6.757], [1.002, 9.015, 10.52], [4.749, 7.971, 5.348], [0.517, 7.113, 5.886], [4.431, 6.442, 5.732], [9.02, 9.434, 9.678], [0.293, 8.938, 7.885], [9.165, 2.158, 13.193], [5.069, 9.499, 5.806], [9.978, 8.721, 16.926], [6.322, 1.664, 18.527], [1.981, 7.232, 13.624], [3.751, 9.005, 20.954], [4.868, 7.256, 21.242], [6.233, 0.253, 22.715], [10.18, 7.167, 19.052], [3.749, 5.51, 20.954], [4.866, 0.255, 21.24], [7.972, 5.167, 17.689], [5.449, 2.166, 16.83], [7.532, 8.999, 22.343], [3.751, 2.007, 20.952], [0.017, 3.86, 19.118], [9.001, 5.502, 20.954], [6.277, 1.999, 20.756], [8.676, 0.249, 22.765], [8.19, 2.218, 18.267], [8.968, 6.996, 16.931], [2.283, 9.003, 22.347], [1.054, 5.696, 18.688], [3.427, 3.757, 22.766], [2.085, 7.486, 18.051], [5.449, 3.808, 18.973], [8.676, 3.748, 22.764], [4.865, 3.758, 21.24], [8.68, 7.251, 22.771], [7.528, 1.998, 22.341], [1.292, 1.71, 18.568], [2.527, 4.998, 17.518], [3.022, 2.564, 18.443], [2.28, 2.006, 22.342], [3.464, 7.054, 16.624], [0.984, 3.756, 22.716], [9.002, 8.999, 20.953], [0.732, 9.084, 18.456], [4.979, 5.6, 16.949], [10.12, 7.251, 21.246], [10.116, 3.75, 21.241], [1.031, 8.994, 20.763], [7.531, 5.5, 22.343], [1.92, 10.497, 17.734], [5.913, 8.997, 18.51], [3.432, 7.258, 22.773], [1.47, 4.175, 15.796], [7.319, 7.547, 17.956], [8.645, 6.94, 14.929], [4.656, 8.625, 17.036], [6.279, 8.997, 20.759], [6.239, 7.251, 22.716], [4.16, 3.617, 17.257], [3.179, 3.277, 15.468], [6.234, 3.754, 22.714], [2.28, 5.506, 22.346], [2.009, 6.036, 15.216], [1.027, 1.999, 20.758], [6.96, 10.425, 17.579], [9.22, 3.616, 17.485], [6.278, 5.501, 20.758], [5.016, 0.225, 19.19], [1.028, 5.5, 20.76], [0.561, 2.632, 16.917], [2.664, 0.097, 11.886], [3.426, 0.257, 22.765], [9.0, 1.998, 20.95], [3.299, 8.088, 14.879], [0.989, 7.25, 22.721], [0.985, 0.255, 22.716], [10.32, 0.265, 19.162], [6.234, 5.715, 18.577], [5.014, 7.189, 19.192], [10.116, 0.25, 21.241], [8.869, 3.117, 15.556], [0.23, 5.562, 10.382], [8.73, 0.346, 15.737], [0.032, 6.554, 13.029], [10.436, 5.428, 16.931], [4.498, 0.098, 15.406], [3.251, 3.114, 12.594], [5.454, 2.118, 12.816]]}, "structure_after_r2SCAN": {"cell_angstrom": [10.5, 10.5, 28.0], "elements": "Si O O Si O O Si O O O O O O O O O O O Si Si O Si O O O O Si Si O O Si O O Si Si O Si O Si Si O O O O Si Si O O O O O O O Si Si O O O Si Si Si O O Si O O O Si O O O Si O Hf Hf O Hf O O O Hf O O Hf O O O O O O Hf Hf Hf O O O O Hf O Hf Hf O O Hf Hf O O Hf O Hf Hf O Hf O Hf O Hf O O O O O Hf O O Hf O O O Hf O O O O O O O O O O O Hf O Hf O Ba Ba O O Ba Ba O", "tags": "11011001011100100110111101100100010001010000011110010010001101101000101011122212211221222112121122221112122112222112111122112212112121122122111211111111", "positions_angstrom": [[4.015, 9.704, 11.406], [3.391, 6.674, 9.756], [6.627, 9.704, 5.37], [9.201, 1.333, 11.622], [8.005, 6.615, 12.143], [6.718, 4.893, 7.564], [4.509, 2.993, 8.277], [5.874, 2.948, 9.154], [7.6, 8.615, 7.662], [10.42, 0.27, 11.841], [5.46, 6.056, 11.381], [6.986, 7.583, 9.955], [5.556, 5.339, 5.227], [1.045, 4.351, 5.888], [4.142, 9.762, 9.809], [8.348, 3.036, 8.228], [1.243, 9.675, 5.501], [7.458, 4.866, 10.109], [9.535, 3.308, 13.908], [0.204, 8.68, 6.278], [3.73, 8.147, 11.85], [6.489, 0.756, 12.636], [1.184, 8.912, 13.227], [8.827, 4.556, 13.197], [4.457, 6.346, 7.347], [7.701, 0.77, 11.476], [3.966, 6.647, 11.268], [7.862, 9.688, 6.447], [9.864, 2.401, 6.19], [9.705, 2.356, 10.438], [4.021, 10.445, 8.387], [7.293, 3.114, 5.779], [2.915, 6.08, 5.254], [0.692, 2.202, 9.644], [3.371, 5.82, 8.409], [4.822, 3.277, 6.698], [7.117, 3.914, 8.808], [0.626, 0.656, 9.15], [1.555, 5.878, 6.143], [7.023, 6.269, 10.892], [3.652, 4.265, 8.827], [3.831, 10.454, 5.266], [1.917, 5.953, 7.725], [3.85, 1.557, 8.476], [6.113, 4.17, 6.225], [1.18, 9.78, 11.902], [9.284, 6.846, 9.006], [0.649, 3.509, 13.895], [5.352, 10.123, 12.118], [1.891, 1.73, 6.119], [5.171, 9.845, 7.405], [1.734, 2.813, 10.647], [8.015, 0.734, 6.936], [0.844, 2.901, 6.624], [9.035, 6.16, 13.356], [9.223, 9.119, 5.769], [2.683, 10.059, 7.551], [0.941, 3.118, 8.237], [0.12, 9.618, 9.315], [8.274, 8.068, 9.043], [2.395, 0.167, 6.065], [2.922, 5.821, 12.182], [6.963, 0.12, 14.032], [8.362, 2.306, 6.757], [1.06, 8.932, 10.486], [4.749, 7.971, 5.348], [0.517, 7.113, 5.886], [4.431, 6.442, 5.732], [9.054, 9.398, 9.686], [0.293, 8.938, 7.885], [9.168, 1.989, 13.094], [5.069, 9.499, 5.806], [10.154, 8.442, 16.732], [6.474, 1.347, 18.309], [2.007, 7.082, 13.551], [3.928, 8.678, 20.732], [5.046, 6.93, 21.021], [6.411, -0.073, 22.494], [10.35, 6.856, 18.832], [3.927, 5.184, 20.733], [5.043, -0.071, 21.018], [8.177, 4.891, 17.627], [5.59, 1.844, 16.619], [7.709, 8.673, 22.122], [3.928, 1.681, 20.731], [0.221, 3.516, 18.899], [9.179, 5.176, 20.733], [6.455, 1.673, 20.535], [8.853, -0.077, 22.544], [8.344, 1.889, 17.991], [9.148, 6.718, 16.85], [2.46, 8.677, 22.126], [1.247, 5.395, 18.48], [3.604, 3.431, 22.545], [2.255, 7.186, 17.866], [5.594, 3.488, 18.752], [8.853, 3.422, 22.543], [5.043, 3.432, 21.019], [8.858, 6.925, 22.55], [7.706, 1.672, 22.12], [1.435, 1.43, 18.346], [2.711, 4.719, 17.3], [3.152, 2.293, 18.199], [2.458, 1.679, 22.121], [3.628, 6.747, 16.446], [1.162, 3.43, 22.495], [9.18, 8.673, 20.732], [0.922, 8.802, 18.241], [5.164, 5.279, 16.714], [10.297, 6.925, 21.024], [10.293, 3.424, 21.02], [1.209, 8.668, 20.542], [7.708, 5.174, 22.122], [2.092, 10.216, 17.512], [6.069, 8.684, 18.304], [3.61, 6.932, 22.552], [1.595, 3.892, 15.599], [7.478, 7.248, 17.81], [8.716, 6.659, 14.865], [4.849, 8.288, 16.813], [6.456, 8.671, 20.538], [6.416, 6.925, 22.495], [4.327, 3.316, 17.015], [3.308, 3.008, 15.241], [6.412, 3.428, 22.493], [2.458, 5.18, 22.125], [2.154, 5.757, 15.025], [1.205, 1.673, 20.537], [7.122, 10.11, 17.382], [9.372, 3.336, 17.31], [6.456, 5.175, 20.537], [5.165, -0.088, 18.966], [1.206, 5.173, 20.539], [0.673, 2.312, 16.668], [2.676, 0.036, 11.87], [3.604, -0.069, 22.544], [9.178, 1.672, 20.729], [3.348, 7.888, 14.783], [1.166, 6.924, 22.5], [1.162, -0.071, 22.494], [10.488, -0.044, 18.94], [6.38, 5.403, 18.367], [5.149, 6.866, 18.971], [10.294, -0.076, 21.02], [8.957, 3.054, 15.379], [0.179, 5.418, 10.345], [8.898, 0.131, 15.59], [0.073, 6.467, 12.929], [10.619, 5.133, 16.752], [4.594, -0.204, 15.248], [3.45, 3.068, 12.48], [5.659, 2.104, 12.715]]}, "run_times": ["melt and quench of 2 cells with the learned potential PET-MAD, 64 runs (152 atoms): 2,449 to 5,325 s each on 4 vCPUs (AMD EPYC, Intel Xeon).", "r²SCAN relaxation, 127 runs (152 atoms): 85 to 1,193 s each on 16 vCPUs (AMD EPYC, Intel Xeon).", "HSE06 single point, 4 runs (152 atoms): 328 to 542 s each on 16 vCPUs (AMD EPYC)."]}